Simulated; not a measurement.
{"molecule": "SnCl2Br", "what": "The cross section and rate for the ionisation of bromodichlorotin by electrons, with its polarisability, in the gas", "formula": "BrCl2Sn", "about": "Each species is calculated as one molecule in vacuum, in its lowest form found. Molecules are chosen to fill series, and some have never been made.", "series": ["The ions of MCl2Br, in the gas", "The ions of SnBrX2, in the gas", "The ions of SnCl2X, in the gas", "The ions of SnClₙBr, in the gas", "The ions of SnCl₃₋ₙBrₙ, in the gas", "The ions of SnCl2Brₙ, in the gas"], "method": {"structure": "The lowest form found of the neutral, a doublet, from starts that the learned potential OrbMol-v2 proposed. It was relaxed in ωB97X-D3(BJ), in PySCF.", "cross_section": "The binary-encounter-Bethe (BEB) model of Kim and Rudd (Phys. Rev. A 50, 3954), a formula with no fitted constant, on the binding and kinetic energies of Hartree–Fock orbitals from PySCF 2.15.1. Those are in def2-TZVP. The level with the largest share (91%) of the orbital that ωB97X-D3(BJ)'s ion lacks is moved to ωB97M-V's vertical ionisation energy, as is any that lies above that, and the others keep Hartree–Fock's energies, which are often too deep. The rates depend strongly on those levels, so they're rougher than the peak. It's the total over all the ions that a collision gives, but leaves out excitation followed by autoionisation. Orbitals of like energies are listed together. Atoms beyond Ne have that basis uncontracted, and SBKJC core potentials, after Huo and Kim (Chem. Phys. Lett. 319, 576). Ionisation from those cores is left out.", "on_G₀W₀'s_levels": "The same sum, on ωB97X-D3(BJ)'s orbitals in that basis, with their binding energies from PySCF's G₀W₀ (density-fitted, by analytic continuation), and with no level moved. Each estimates a band of the photoelectron spectrum, without spin–orbit coupling, though beyond about 20 eV a real band often breaks up into satellites. Levels that DFT puts deeper than 40 eV only keep DFT's energies, and are marked so. A level's make-up is Löwdin's, in the free atoms' orbitals. Each spin has levels of its own, which only roughly stand for the ion's multiplets.", "dipole_and_polarisability": "ωB97M-V without its VV10 term, in PySCF, with all electrons in x2c-TZVPPall and diffuse functions. The polarisability is the electronic part alone, from the dipole in small static fields."}, "checks_against_measurements": ["On 13 measured peak cross sections of main-group molecules (etchants, CO2 and halides of Si, Ga, Ge and Sn), BEB on Hartree–Fock's levels is off by a mean of 1.54 Å² (20.6%), and it misses the limits that were set beforehand (20% in values, 50% in their differences, and 85% of those with the right sign). Its mean signed error is -9.8%, and its largest is 3.71 Å². Its differences between related molecules are 38% off, and 10 of the 11 that are clearly not zero have the right sign. On those 13, BEB on G₀W₀'s levels is off by 22.7%, and misses the limits too. On 7 more (alcohols, oxides of nitrogen and C2H2), which are too few to judge, the two are off by 12.5% and 20.6%, or 16.1% and 19.5% with a rough value for SiMe4.", "The rates, and the cross sections away from the peak, aren't checked.", "On 240 measured photoelectron bands up to 20 eV, of 50 small closed-shell molecules with no metal (matched in order), G₀W₀ is off by a mean of 0.24 eV (1.6%) and at most 1.0 eV, which passes the limit of 3% that was set beforehand. On 58 measured first bands of closed shells, many with heavy atoms, G₀W₀ is off by a mean of 0.15 eV (1.3%) and at most 0.5 eV, which passes the limit of 3% that was set beforehand. Radicals' aren't checked.", "On 16 measured polarisabilities (of hydrides, halides, three metallocenes and OsO4), ωB97M-V is off by a mean of 0.31 Å³ (3.6%), which passes the limit of 6% that was set beforehand, as do its trends. It had no case like this one, so this counts as unchecked."], "vertical_ionisation_energy_eV": {"ωB97M-V": 9.45, "PBE0-D3(BJ)": 9.39, "r²SCAN-D4": 9.38, "B2GP-PLYP-D3(BJ)": 9.38, "CCSD(T)": 9.37}, "Hartree–Fock_orbitals_[binding_eV,kinetic_eV,electrons]": [[10.2, 17.6, 1, "moved to the ionisation energy"], [12.0, 18.5, 4], [12.5, 21.0, 1], [12.8, 23.3, 3], [13.1, 22.0, 2], [13.3, 20.5, 1], [13.8, 19.0, 2], [14.1, 20.1, 1], [14.4, 18.4, 1], [14.7, 21.0, 1], [17.3, 15.1, 1], [18.4, 13.7, 1], [28.4, 13.1, 2], [29.6, 14.1, 3], [30.2, 13.4, 1]], "BEB_cross_section_Å²": {"10 eV": 0.0575, "12 eV": 0.283, "15 eV": 2.01, "20 eV": 5.56, "30 eV": 9.88, "50 eV": 13.0, "70 eV": 13.3, "100 eV": 12.6, "200 eV": 9.47, "500 eV": 5.33, "1000 eV": 3.17}, "its_peak": {"eV": 64, "Å²": 13.4}, "BEB_rate_coefficient_for_Maxwellian_electrons_m³_per_s": {"kT = 2 eV": {"value": 3e-16, "with_the_methods'_highest_and_lowest_ionisation_energies": [3e-16, 3e-16]}, "kT = 3 eV": {"value": 2.7e-15, "with_the_methods'_highest_and_lowest_ionisation_energies": [2.7e-15, 2.7e-15]}, "kT = 5 eV": {"value": 1.9e-14, "with_the_methods'_highest_and_lowest_ionisation_energies": [1.9e-14, 1.9e-14]}, "kT = 10 eV": {"value": 9.9e-14, "with_the_methods'_highest_and_lowest_ionisation_energies": [9.9e-14, 9.9e-14]}}, "on_G₀W₀'s_levels": {"G₀W₀_levels_[binding_eV,kinetic_eV,electrons,make-up]": [[9.6, 18.5, 1, "29% Cl 3p, 25% Sn 5s"], [11.3, 19.2, 4, "82% Br 4p"], [12.0, 23.0, 4, "90% Cl 3p"], [12.2, 22.1, 2, "86% Cl 3p"], [12.5, 19.7, 1, "79% Cl 3p"], [12.9, 18.8, 1, "71% Cl 3p"], [13.2, 18.2, 1, "48% Cl 3p, 32% Br 4p"], [13.4, 20.2, 1, "77% Cl 3p"], [13.5, 18.3, 1, "41% Br 4p, 40% Cl 3p"], [13.8, 20.9, 1, "81% Cl 3p"], [16.4, 14.6, 1, "38% Cl 3p, 36% Sn 5s"], [16.9, 13.7, 1, "43% Sn 5s, 32% Cl 3p"], [24.3, 13.6, 2, "80% Br 4s"], [24.9, 14.7, 2, "89% Cl 3s"], [25.4, 13.0, 2, "75% Cl 3s"]], "BEB_cross_section_Å²": {"10 eV": 0.0343, "12 eV": 0.405, "15 eV": 2.79, "20 eV": 6.71, "30 eV": 11.5, "50 eV": 14.7, "70 eV": 14.9, "100 eV": 13.9, "200 eV": 10.4, "500 eV": 5.79, "1000 eV": 3.43}, "its_peak": {"eV": 62, "Å²": 14.9}, "BEB_rate_coefficient_for_Maxwellian_electrons_m³_per_s": {"kT = 2 eV": 3.8e-16, "kT = 3 eV": 3.4e-15, "kT = 5 eV": 2.3e-14, "kT = 10 eV": 1.2e-13}, "agreement": "Its first level, at 9.64 eV, is 2% above ωB97M-V's vertical ionisation energy without its spin–orbit shift. Its peak is 12% above that on Hartree–Fock's levels, and its rate at kT = 3 eV is 27% above theirs."}, "in_ωB97M-V": {"dipole_moment_D": 1.93, "mean_polarisability_Å³": 13.9}, "atoms_in_ωB97X-D3(BJ)_Å": "Sn 0.000 0.000 0.000; Cl 1.743 -1.194 -0.951; Cl 0.742 2.186 0.198; Br -0.390 -0.885 2.260", "run_times": ["ωB97X-D3(BJ) relaxations of a neutral species, with its vibrations, and its single points in four functionals and with spin–orbit coupling, and its ions at that structure, its Hartree–Fock orbitals and its dipole in small fields, in PySCF (4 atoms): 323 s on 4 vCPUs (AMD EPYC).", "ωB97X-D3(BJ) single points of a neutral and its cation, with the neutral's Hartree–Fock orbitals and G0W0 levels, in PySCF (4 atoms): 128 s on 4 vCPUs (Intel Xeon)."]}